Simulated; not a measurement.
{"formula": "MgZn3W4O16", "space_group": "P2", "property": "dielectric response", "method": {"name": "r²SCAN perturbation theory, at 0 K", "program": "dft", "known_error": "In our tests against measurements, in r²SCAN, electronic permittivities under 5, in transition metals' compounds, were typically 10% off (4 crystals), and static ones under 20 were 4% off (85, mostly measured at room temperature)."}, "notes": ["The indices and the reflectance, at normal incidence, hold well below the gap and above the vibrations, and the polarisability is by Clausius and Mossotti's relation. A single permittivity is a mean over directions, and the single index and the reflectance follow from the mean electronic permittivity. The principal indices are listed lowest first, and the birefringence is their spread.", "Tensors have x along a and y in the plane of a and b, and a Born tensor is that of the atom at its site's listed position, with a row for each direction of the field. An element's sites are numbered in the structure's order.", "The listed frequencies are harmonic, at Γ and transverse, with each degenerate set given once. Stability away from Γ wasn't calculated.", "The static permittivity is for a cell that keeps its shape, so it leaves out any part from a piezoelectric strain.", "The values leave out spin–orbit coupling.", "The remaining notes are on the crystal's structure and ground state.", "In a wide-gap oxide of Ti, V, Nb, Ta, Mo or W, the gap in r²SCAN is typically 0 to 15% below the measured edge of absorption, by our tests."], "caution": "Some of these results are doubtful; see the notes after them.", "values": {"static_permittivity": 16.7, "electronic_permittivity": 4.7, "ionic_permittivity": 12.0, "refractive_index": 2.17, "principal_refractive_indices": [2.112, 2.118, 2.268], "birefringence": 0.156, "reflectance_below_the_gap": 0.136, "electronic_polarisability_Å3_per_formula_unit": 34.6, "static_permittivity_tensor": [[19.0, 0, -2.6], [0, 13.4, 0], [-2.6, 0, 17.6]], "electronic_permittivity_tensor": [[4.92, 0, -0.31], [0, 4.46, 0], [-0.31, 0, 4.71]], "born_charges_e": [{"site": "Mg", "mean": 2.65, "tensor": [[2.76, 0, 0.36], [0, 2.48, 0], [0.36, 0, 2.71]]}, {"site": "Zn1", "mean": 2.86, "tensor": [[3.0, 0, 0.34], [0, 2.63, 0], [0.38, 0, 2.95]]}, {"site": "Zn2", "mean": 2.87, "tensor": [[3.01, 0.01, 0.35], [0.01, 2.62, -0.01], [0.4, -0.03, 2.98]]}, {"site": "W1", "mean": 6.03, "tensor": [[6.72, 0, -1.28], [0, 5.86, 0], [-1.03, 0, 5.5]]}, {"site": "W2", "mean": 5.99, "tensor": [[6.11, 0, -1.21], [0, 5.74, 0], [-1.25, 0, 6.12]]}, {"site": "W3", "mean": 6.12, "tensor": [[6.59, 0.04, -1.12], [0.08, 5.69, 0.04], [-1.41, -0.05, 6.09]]}, {"site": "O1", "mean": -2.11, "tensor": [[-2.99, 1.14, -0.39], [1.32, -2.13, 0.37], [-0.22, 0.38, -1.2]]}, {"site": "O2", "mean": -2.26, "tensor": [[-1.87, -0.96, 0.87], [-0.73, -1.93, 0.45], [0.67, 0.46, -2.99]]}, {"site": "O3", "mean": -2.3, "tensor": [[-1.81, -0.93, 0.82], [-0.69, -1.88, 0.29], [0.66, 0.44, -3.19]]}, {"site": "O4", "mean": -2.18, "tensor": [[-3.02, 1.2, -0.4], [1.46, -2.3, 0.48], [-0.26, 0.47, -1.2]]}, {"site": "O5", "mean": -2.06, "tensor": [[-2.63, -1.1, -0.4], [-1.38, -2.3, -0.5], [-0.28, -0.48, -1.24]]}, {"site": "O6", "mean": -2.35, "tensor": [[-1.78, 0.9, 0.76], [0.71, -1.91, -0.27], [0.69, -0.41, -3.36]]}, {"site": "O7", "mean": -2.35, "tensor": [[-1.81, 0.92, 0.78], [0.72, -1.92, -0.29], [0.69, -0.43, -3.31]]}, {"site": "O8", "mean": -2.16, "tensor": [[-2.98, -1.17, -0.38], [-1.45, -2.3, -0.49], [-0.18, -0.43, -1.2]]}], "infrared_active_frequencies_cm-1": [89, 92, 93, 98, 101, 127, 136, 137, 149, 151, 156, 164, 178, 178, 190, 191, 197, 213, 213, 237, 242, 245, 254, 267, 270, 281, 284, 285, 293, 308, 313, 317, 325, 336, 339, 342, 346, 347, 362, 370, 383, 414, 428, 432, 435, 446, 447, 458, 509, 509, 544, 546, 547, 553, 626, 630, 664, 668, 709, 711, 712, 762, 788, 807, 818, 863, 888, 889, 908], "permittivity_that_each_adds": [0.03, 0.01, 0.01, 0.01, 0.05, 0.02, 0.07, 0.56, 0.9, 0.15, 0.75, 0.18, 0.25, 0.13, 0.02, 0.1, 0.36, 0.0, 0.08, 0.01, 2.75, 0.35, 0.23, 0.83, 0.1, 0.0, 0.0, 0.01, 0.1, 0.0, 0.04, 0.02, 0.48, 0.12, 0.13, 0.28, 0.05, 0.03, 0.03, 0.03, 0.07, 0.0, 0.01, 0.0, 0.05, 0.01, 0.03, 0.13, 0.0, 0.26, 0.0, 0.09, 0.0, 1.1, 0.0, 0.0, 0.36, 0.0, 0.0, 0.0, 0.01, 0.49, 0.0, 0.0, 0.01, 0.06, 0.0, 0.0, 0.0], "other_optical_frequencies_cm-1": [], "highest_polar_longitudinal_frequency_cm-1": 912}, "structure": {"cell": {"a": 6.757, "b": 5.714, "c": 6.815, "beta": 92.84}, "sites": [["Mg", "1a", 0, 0.0008, 0], ["Zn", "1d", 0.5, 0.0108, 0.5], ["Zn", "2e", 0.2513, 0.6512, 0.7499], ["W", "1b", 0, 0.1482, 0.5], ["W", "1c", 0.5, 0.1477, 0], ["W", "2e", 0.2488, 0.5138, 0.2502], ["O", "2e", 0.0456, 0.7092, 0.1969], ["O", "2e", 0.0491, 0.2247, 0.2353], ["O", "2e", 0.2012, 0.4382, 0.5156], ["O", "2e", 0.2047, 0.9552, 0.5519], ["O", "2e", 0.2957, 0.9554, 0.9484], ["O", "2e", 0.2981, 0.4375, 0.985], ["O", "2e", 0.4517, 0.2255, 0.2651], ["O", "2e", 0.4536, 0.7066, 0.3018]], "relaxed_in": "r²SCAN", "starting_structure": "a guess, made by putting other elements into another crystal's structure, and relaxing or resizing it with learned potentials"}, "ground_state": {"method": "r²SCAN", "program": "dft", "energy_above_hull_meV_per_atom": 0, "magnetic_order": "none"}, "notes_on_the_results": {"notes": ["The k-mesh may be coarse for the vibrations. It wasn't refined further, since a small error in their forces would change the static permittivity by under 4%.", "Of the 12.0 that the ions add to the mean permittivity, 2.75 comes from the vibration at 242 cm⁻¹ (kinetic energy 81% O and 15% W) and 1.10 from that at 553 cm⁻¹ (90% O). The lowest vibration that adds 0.1 or more is at 137 cm⁻¹ (56% Zn, 29% W and 14% O), and adds 0.56. The polar vibrations' mean frequency, weighted by what each adds and taken over inverse squares, is 222 cm⁻¹.", "The lowest optical vibration's kinetic energy is 76% W and 17% Zn, and the highest one's 97% O."]}, "run_times": {"this_property": ["r²SCAN DFPT Γ-point phonons, permittivity and Born charges with their ground state (24 atoms, 36 k-points, further k-points of its own for the field's response): 75 s on 16 vCPUs (AMD EPYC)."]}}